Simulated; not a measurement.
{"formula": "CoPt2Zn8", "space_group": "Immm", "property": "magnetic ground state among collinear orders", "method": {"name": "r²SCAN", "program": "dft", "known_error": "On metals of V to Ni other than oxides and halides in our tests, it told rightly whether a magnet has a net moment or is an antiferromagnet in 82 of 96, made strong magnets' net moments 14% too large on average, and gave moments to 13 of 22 that have no magnetic order. Its competing phases and elements may have used any of our builds. Put on one zero, their energies agreed within 0.13 meV per atom in nine of ten, but about one magnetic run in fifty ended in another state."}, "notes": ["The moments are spins alone, and a site's is that within a sphere whose radius is about 0.4 of its atom's shortest bond.", "The values with spin–orbit coupling rest on a further run, with no atom moved and the spins started along c. All the others leave it out.", "r²SCAN puts the magnetic metals Cr, Fe and Co too low in energy beside many of their compounds, so one that has been made can seem unstable, most of all where that element is among its competing phases.", "Plain r²SCAN's moments in the antiferromagnetic metals that we tested were about right where the measured ones are large, but 1 to 2 μB too high where those are about 2 μB or less. Plain r²SCAN also gives moments, small or large, to many metals that have no magnetic order."], "caution": "Some of these results are doubtful; see the notes after them.", "values": {"magnetic_order": "antiferromagnetic", "kind_of_order_is_decided_in_this_method": true, "net_moment_μB_per_formula_unit": 0.0, "site_moments_μB": {"Co": [1.47, -1.47]}, "with_spin_orbit": {"sizes_of_spin_moments_μB": {"Co": 1.44}}, "without_it_on_the_same_k_points": {"sizes_of_spin_moments_μB": {"Co": 1.44}}, "list_of_orders": [{"order": "the ground state's order (spins opposed in all of the Co–Co pairs at 4.11 Å, all at 6.78 Å and half at 6.82 Å)", "energy_meV_per_magnetic_atom": -11.4}, {"order": "spins opposed in all of the Co–Co pairs at 4.11 Å, none at 6.78 Å and half at 6.82 Å", "energy_meV_per_magnetic_atom": -9.7}, {"order": "parallel spins", "energy_meV_per_magnetic_atom": 0}, {"order": "spins opposed in none of the Co–Co pairs at 4.11 Å, all at 6.78 Å and half at 6.82 Å", "energy_meV_per_magnetic_atom": 7.5}]}, "structure": {"cell": {"a": 4.144, "b": 6.806, "c": 10.967}, "sites": [["Co", "2a", 0, 0, 0], ["Pt", "4i", 0, 0, 0.288], ["Zn", "4h", 0, 0.19, 0.5], ["Zn", "4j", 0.5, 0, 0.1386], ["Zn", "8l", 0, 0.295, 0.1403]], "relaxed_in": "r²SCAN", "starting_structure": "a calculated one from the Alexandria database"}, "ground_state": {"method": "r²SCAN", "program": "dft", "energy_above_hull_meV_per_atom": 42}, "notes_on_the_results": {"notes": ["By their coarse meshes of k-points, the list's energies can be several meV off.", "Spins are opposed in all of the Co–Co pairs at 4.14 Å. The spins form alternating (110) layers, 3.5 Å apart.", "This is the lowest state found from six collinear starts. The list's distances and energies, per Co, are from rougher runs with fewer k-points, on the structure relaxed from parallel spins. With the two compared states relaxed and with the full k-points, this state lies 18.8 meV per Co below parallel spins. The list leaves out further states, from +22 up."]}}